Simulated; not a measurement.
{"formula": "AlAm2TaO6", "space_group": "I4/m", "property": "phonon spectrum", "method": {"name": "harmonic phonons by finite displacements in r²SCAN", "program": "Our DFT code for the forces and phonopy 4.13 for the interpolation, with our own scripts for the force constants and sums", "known_error": "In our tests of r²SCAN, 11 of 136 crystals with a measured structure had an imaginary mode, and in 7 crystals whose lowest mode was at 20i to 73i cm⁻¹, VASP's lay within 9 cm⁻¹ of it."}, "notes": ["The force constants are from frozen waves at 4 distinct wavevectors, on a superlattice that is at least 10 Å across.", "The LO–TO splitting is from Born charges and ε∞ found by perturbation theory in our DFT code with PBEsol+U, on the crystal as relaxed in PBEsol+U, with a U of 4 eV on Am, so the longitudinal modes and the highest frequency are less sure than the rest.", "The zone's boundary is listed only where a wave doubles the cell.", "The dispersion's lines are in the reciprocal axes of the conventional cell, and run from Γ up to the wave that doubles the primitive cell. A point with * is interpolated, which is least sure for the lowest branches, and can make a real mode imaginary. At ζ = 0 the longitudinal modes have their shift for that direction.", "A negative frequency is an imaginary one.", "Wavevectors q are in the reciprocal axes of the conventional cell.", "The vibrations are calculated without spin–orbit coupling, which can shift them with such heavy atoms.", "We haven't tested the vibrations of any compound of Np, Pu, Am or Cm against measurement.", "The remaining notes are on the crystal's structure and ground state.", "Nearly all the compounds of Am from which the hull is built are copies of like elements' compounds, so a missing competing phase is likelier than usual.", "A partly filled 5f shell has several states in r²SCAN, and a calculation can end in one that is up to 0.1 eV per atom above the lowest, with another gap and another ranking of the magnetic orders. In our tests against measurement, r²SCAN bound trivalent americium too weakly, by about 0.8 eV for each Am atom, and tetravalent by 0.4. So it can make americium divalent where it really isn't.", "The ground state's moments on americium are the spins alone, without the orbital moments that spin–orbit coupling brings. In trivalent americium, the usual kind, the orbital moment cancels the spin, so americium may really have no moment.", "r²SCAN puts the filled 5f levels of americium too high and the empty ones too low, so the real gap may be much wider than r²SCAN's, as it was by 1.5 to 2 eV in our tests of three dioxides.", "The ground state's two gaps alone don't show whether spin–orbit coupling has inverted the bands.", "With spin–orbit coupling a gap in r²SCAN is usually too narrow, unless the bands are inverted, so it needn't be nearer the real one than the gap without.", "r²SCAN can choose the wrong magnetic order, or give one to a crystal that really has none."], "caution": "Some of these results are doubtful; see the notes after them.", "structure": {"cell": {"a": 5.493, "c": 7.842}, "sites": [["Al", "2a", 0, 0, 0], ["Am", "4d", 0, 0.5, 0.25], ["Ta", "2b", 0, 0, 0.5], ["O", "4e", 0, 0, 0.2443], ["O", "8h", 0.2116, 0.2763, 0]], "relaxed_in": "r²SCAN", "starting_structure": "a guess, made by putting other elements into another crystal's structure, with its cell estimated from like compounds, by learned potentials and a fit to DFT's volumes"}, "values": {"has_imaginary_modes": true, "most_imaginary_frequency_cm-1": -58, "most_imaginary_at": "Γ", "highest_frequency_cm-1": 797, "optical_frequencies_at_gamma_cm-1": [-58, -58, 80, 83, 83, 90, 90, 101, 171, 256, 256, 260, 278, 278, 288, 416, 418, 418, 419, 424, 424, 562, 566, 611, 611, 617, 797], "frequencies_at_zone_boundary_cm-1": {"q = (1/2, 1/2, 0)": [47, 53, 56, 63, 68, 94, 134, 138, 144, 156, 258, 266, 300, 308, 309, 316, 325, 336, 340, 346, 436, 439, 463, 491, 569, 600, 604, 609, 647, 772], "q = (1/2, 0, 1/2)": [51, 61, 61, 62, 66, 68, 138, 141, 176, 203, 205, 206, 246, 254, 268, 334, 355, 361, 375, 379, 422, 425, 442, 492, 514, 515, 640, 644, 713, 755], "q = (0, 0, 1)": [52, 53, 53, 61, 61, 86, 133, 133, 157, 192, 243, 243, 292, 292, 315, 319, 319, 325, 354, 354, 436, 436, 466, 491, 567, 605, 605, 606, 649, 771]}, "dispersion_cm-1": {"(ζ, 0, 0)": {"ζ = 0": [-58, -58, 0, 0, 0, 80, 83, 83, 90, 101, 112, 171, 256, 260, 274, 278, 288, 357, 416, 418, 418, 419, 424, 504, 562, 566, 611, 617, 687, 797], "ζ = 1/2*": [41, 48, 61, 66, 67, 78, 134, 142, 164, 176, 210, 232, 244, 281, 290, 311, 318, 354, 392, 396, 397, 423, 461, 485, 515, 558, 609, 641, 699, 769], "ζ = 1": [52, 53, 53, 61, 61, 86, 133, 133, 157, 192, 243, 243, 292, 292, 315, 319, 319, 325, 354, 354, 436, 436, 466, 491, 567, 605, 605, 606, 649, 771]}, "(ζ, ζ, 0)": {"ζ = 0": [-58, -58, 0, 0, 0, 80, 83, 83, 90, 101, 112, 171, 256, 260, 274, 278, 288, 357, 416, 418, 418, 419, 424, 504, 562, 566, 611, 617, 687, 797], "ζ = 1/4*": [12, 44, 61, 72, 73, 81, 101, 114, 122, 148, 180, 222, 271, 274, 294, 301, 304, 325, 384, 386, 432, 435, 441, 492, 558, 566, 606, 613, 694, 783], "ζ = 1/2": [47, 53, 56, 63, 68, 94, 134, 138, 144, 156, 258, 266, 300, 308, 309, 316, 325, 336, 340, 346, 436, 439, 463, 491, 569, 600, 604, 609, 647, 772]}, "(0, 0, ζ)": {"ζ = 0": [-58, -58, 0, 0, 0, 80, 83, 83, 90, 90, 121, 171, 256, 256, 278, 278, 288, 360, 416, 418, 418, 424, 424, 508, 562, 566, 611, 611, 687, 797], "ζ = 1/2*": [40, 40, 67, 69, 69, 75, 114, 114, 159, 162, 162, 182, 269, 269, 293, 293, 307, 328, 394, 394, 434, 434, 442, 492, 565, 566, 608, 608, 696, 778], "ζ = 1": [52, 53, 53, 61, 61, 86, 133, 133, 157, 192, 243, 243, 292, 292, 315, 319, 319, 325, 354, 354, 436, 436, 466, 491, 567, 605, 605, 606, 649, 771]}}, "density_of_states": {"bin_width_cm-1": 40, "percent_of_modes": [1, 18, 2, 8, 5, 5, 8, 7, 7, 5, 8, 3, 4, 4, 2, 6, 1, 3, 0, 3], "percent_imaginary": 0.2}, "mean_frequency_cm-1": null, "zero_point_energy_meV_per_atom": null, "vibrational_entropy_J_per_K_mol_atoms": null, "isochoric_heat_capacity_J_per_K_mol_atoms": null}, "ground_state": {"method": "r²SCAN", "program": "our DFT code", "energy_above_hull_meV_per_atom": 0, "magnetic_order": "antiferromagnetic"}, "notes_on_the_results": {"notes": ["There are imaginary modes at 1 of the 4 wavevectors that were calculated. The lowest calculated mode is 58i cm⁻¹ at Γ. It has 90% of its kinetic energy on O and 10% on Am. O moves furthest. So the crystal would distort at 0 K, unless zero-point motion prevents it. Heat can make such a structure stable, which harmonic phonons can't show.", "The optical frequencies at Γ are without the shift of the longitudinal modes, which takes none above the highest.", "The sums over the modes don't count as values, since they need every mode to be real. With every imaginary mode, which is 0.2% of all, taken as a real one of the same size, the sums over the zone give a mean frequency of 319 cm⁻¹, a zero-point energy of 59.2 meV per atom, and at 298 K an entropy of 24.3 and a heat capacity of 19.8 J/(K·mol of atoms). The lowest gap in the spectrum runs from 508 to 514 cm⁻¹.", "The forces are those of its calculated antiferromagnetic order at 0 K."]}, "run_times": {"this_property": ["Our DFT code, r²SCAN single point, 45 runs (spin-polarised): from 48 s (10 atoms, 8×8×8 k-mesh) to 5.6 min (20 atoms, 256 k-points) on 16 vCPUs, summing to 2.3 h.", "Our DFT code, PBEsol+U single point, 2 runs (10 atoms, spin-polarised): 14 s (75 k-points) and 39 s (300 k-points) on 4 vCPUs (Intel Xeon).", "Our DFT code, PBEsol+U relaxation (10 atoms, 144 k-points, spin-polarised, 6 steps): 70 s on 4 vCPUs (Intel Xeon).", "Our DFT code, PBEsol+U single point with band energies, 2 runs (10 atoms, 300 k-points, spin-polarised): 46 s (bands at 18 k-points) and 58 s (bands at 80 k-points) on 4 vCPUs (Intel Xeon).", "Our DFT code, PBEsol+U DFPT permittivity and Born charges with their ground state (10 atoms, 6×6×6 k-mesh, 6×6×6 k-mesh for the field's response in a reduced basis, 10×10×10 k-mesh for the sum of the electric susceptibility, spin-polarised): 2.7 min on 16 vCPUs (Intel Xeon).", "phonopy, phonon spectrum and thermal properties from given force constants (10 atoms): 7 s on 4 vCPUs (AMD EPYC).", "phonopy, phonon density of states from given force constants (10 atoms): 4 s on 4 vCPUs (AMD EPYC).", "phonopy, phonon dispersion from given force constants (10 atoms): 2 s on 4 vCPUs (AMD EPYC).", "Together these used 37 vCPU-hours."]}}